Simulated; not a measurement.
{"formula": "Ca4MgAl2Si3O14", "space_group": "P1", "property": "phonon spectrum", "method": {"name": "harmonic phonons by finite displacements in r²SCAN", "program": "Our DFT code for the forces and phonopy 4.13 for the interpolation, with our own scripts for the force constants and sums", "known_error": "In our tests of r²SCAN, 11 of 136 crystals with a measured structure had an imaginary mode, and in 7 crystals whose lowest mode was at 20i to 73i cm⁻¹, VASP's lay within 9 cm⁻¹ of it."}, "notes": ["The force constants are from frozen waves at 8 distinct wavevectors, on a superlattice that is at least 10 Å across.", "The LO–TO splitting is from Born charges and ε∞ found by perturbation theory in our DFT code with r²SCAN.", "The optical frequencies at Γ are without the shift of the longitudinal modes.", "The zone's boundary is listed only where a wave doubles the cell.", "The dispersion's lines are in the reciprocal axes of the conventional cell, and run from Γ up to the wave that doubles the primitive cell. A point with * is interpolated, which is least sure for the lowest branches, and can make a real mode imaginary. At ζ = 0 the longitudinal modes have their shift for that direction.", "A negative frequency is an imaginary one.", "Wavevectors q are in the reciprocal axes of the conventional cell.", "The remaining notes are on the crystal's structure and ground state.", "The gap in r²SCAN is typically 20 to 30% too narrow, by our tests."], "caution": "Some of these results are doubtful; see the notes after them.", "values": {"has_imaginary_modes": true, "most_imaginary_frequency_cm-1": -29, "most_imaginary_at": "q = (0, 1/2, 0)", "highest_frequency_cm-1": 1082, "optical_frequencies_at_gamma_cm-1": [54, 83, 90, 96, 130, 143, 149, 163, 169, 172, 173, 184, 185, 198, 203, 204, 215, 226, 231, 240, 242, 251, 254, 261, 271, 277, 284, 293, 300, 306, 320, 328, 354, 357, 374, 400, 404, 409, 440, 450, 463, 479, 486, 511, 527, 530, 584, 593, 608, 631, 638, 660, 670, 686, 709, 773, 831, 853, 855, 906, 909, 916, 928, 966, 975, 996, 1013, 1018, 1026], "highest_longitudinal_frequency_at_gamma_cm-1": 1082, "frequencies_at_zone_boundary_cm-1": {"q = (0, 1/2, 0)": [-29, 55, 80, 88, 98, 101, 120, 131, 136, 143, 147, 154, 170, 175, 179, 191, 197, 207, 216, 224, 228, 230, 243, 249, 252, 262, 270, 275, 278, 289, 299, 301, 315, 322, 330, 335, 353, 358, 380, 395, 434, 452, 463, 471, 489, 493, 517, 530, 561, 579, 596, 602, 625, 650, 654, 663, 701, 710, 782, 835, 854, 872, 903, 915, 930, 941, 963, 982, 1010, 1019, 1022, 1032], "q = (0, 0, 1/2)": [4, 46, 82, 83, 92, 99, 125, 128, 135, 140, 147, 159, 172, 174, 182, 187, 200, 211, 218, 222, 227, 236, 244, 249, 257, 262, 265, 275, 279, 287, 295, 298, 315, 326, 327, 338, 346, 367, 376, 401, 432, 443, 464, 473, 491, 502, 518, 527, 553, 569, 595, 618, 621, 644, 665, 679, 684, 709, 771, 836, 852, 868, 911, 917, 922, 936, 967, 995, 1007, 1013, 1024, 1036], "q = (1/2, 1/2, 1/2)": [33, 73, 84, 100, 104, 110, 120, 126, 140, 149, 154, 158, 163, 167, 181, 185, 187, 190, 200, 205, 207, 213, 223, 229, 242, 257, 264, 274, 282, 287, 293, 298, 310, 320, 329, 336, 347, 353, 403, 411, 427, 436, 467, 473, 488, 490, 509, 514, 541, 576, 589, 597, 621, 641, 655, 680, 703, 714, 786, 849, 866, 869, 896, 920, 939, 944, 959, 973, 995, 1031, 1038, 1047], "q = (0, 1/2, 1/2)": [49, 66, 82, 96, 102, 106, 111, 117, 120, 131, 140, 148, 165, 174, 185, 189, 195, 213, 224, 226, 233, 237, 246, 248, 261, 266, 267, 275, 281, 290, 290, 303, 316, 320, 326, 329, 335, 347, 413, 419, 432, 436, 462, 471, 486, 489, 525, 528, 538, 569, 595, 608, 632, 640, 655, 673, 703, 715, 774, 832, 864, 871, 905, 919, 928, 936, 962, 986, 1010, 1012, 1017, 1038], "q = (1/2, 1/2, 0)": [51, 80, 88, 102, 109, 113, 121, 128, 133, 141, 144, 150, 160, 167, 175, 178, 185, 187, 194, 207, 218, 221, 231, 238, 249, 257, 264, 272, 274, 278, 290, 295, 310, 318, 334, 348, 352, 359, 380, 400, 435, 439, 466, 475, 488, 493, 509, 511, 564, 578, 592, 595, 617, 647, 654, 659, 703, 717, 791, 843, 867, 869, 896, 913, 941, 945, 956, 973, 996, 1024, 1038, 1060], "q = (1/2, 0, 1/2)": [57, 81, 92, 100, 112, 115, 120, 130, 136, 142, 147, 150, 154, 165, 171, 177, 183, 189, 195, 208, 215, 216, 231, 237, 253, 256, 259, 271, 273, 282, 294, 297, 309, 317, 332, 343, 357, 361, 381, 408, 430, 437, 469, 481, 485, 495, 503, 517, 558, 566, 600, 604, 614, 640, 666, 674, 683, 717, 784, 850, 854, 867, 915, 918, 932, 945, 954, 977, 990, 1023, 1046, 1056], "q = (1/2, 0, 0)": [61, 75, 79, 103, 106, 109, 122, 127, 133, 142, 144, 146, 151, 157, 165, 167, 180, 190, 195, 210, 220, 227, 233, 235, 244, 246, 257, 262, 271, 295, 298, 302, 318, 330, 343, 349, 358, 360, 399, 407, 418, 444, 447, 466, 487, 496, 512, 524, 534, 583, 598, 603, 631, 641, 663, 665, 676, 723, 785, 844, 855, 871, 907, 913, 926, 943, 962, 974, 992, 1023, 1028, 1081]}, "dispersion_cm-1": {"(ζ, 0, 0)": {"ζ = 0": [0, 0, 0, 55, 84, 90, 96, 130, 143, 150, 163, 170, 172, 176, 184, 187, 199, 204, 205, 218, 231, 238, 240, 242, 251, 256, 262, 276, 280, 288, 295, 305, 310, 321, 350, 354, 357, 390, 400, 404, 410, 440, 450, 463, 479, 487, 511, 527, 530, 585, 599, 609, 631, 639, 666, 670, 687, 724, 778, 841, 853, 858, 906, 909, 917, 940, 966, 975, 999, 1014, 1022, 1082], "ζ = 1/4*": [43, 52, 60, 96, 98, 103, 118, 129, 135, 145, 151, 157, 159, 166, 176, 181, 187, 197, 201, 208, 220, 226, 232, 235, 247, 252, 263, 268, 276, 292, 297, 310, 316, 326, 346, 355, 357, 374, 399, 405, 414, 442, 449, 465, 481, 493, 512, 525, 532, 584, 598, 606, 631, 640, 664, 668, 681, 723, 782, 843, 854, 864, 906, 912, 923, 942, 965, 975, 995, 1018, 1024, 1081], "ζ = 1/2": [61, 75, 79, 103, 106, 109, 122, 127, 133, 142, 144, 146, 151, 157, 165, 167, 180, 190, 195, 210, 220, 227, 233, 235, 244, 246, 257, 262, 271, 295, 298, 302, 318, 330, 343, 349, 358, 360, 399, 407, 418, 444, 447, 466, 487, 496, 512, 524, 534, 583, 598, 603, 631, 641, 663, 665, 676, 723, 785, 844, 855, 871, 907, 913, 926, 943, 962, 974, 992, 1023, 1028, 1081]}, "(0, ζ, 0)": {"ζ = 0": [0, 0, 0, 54, 83, 90, 99, 136, 146, 162, 167, 172, 173, 181, 185, 185, 199, 204, 205, 215, 226, 233, 241, 246, 251, 254, 261, 274, 283, 285, 298, 304, 307, 321, 328, 355, 359, 375, 401, 405, 424, 449, 459, 466, 486, 501, 522, 528, 530, 586, 598, 609, 632, 638, 661, 671, 686, 710, 780, 835, 855, 876, 906, 911, 927, 944, 967, 978, 1010, 1018, 1023, 1034], "ζ = 1/4*": [10, 44, 52, 72, 87, 96, 110, 133, 141, 150, 159, 164, 169, 177, 186, 188, 196, 206, 215, 220, 227, 233, 241, 248, 251, 258, 266, 277, 279, 284, 296, 302, 317, 321, 332, 340, 363, 366, 388, 398, 430, 447, 467, 470, 488, 497, 520, 525, 544, 585, 597, 604, 629, 645, 657, 665, 696, 709, 781, 835, 855, 874, 904, 914, 929, 942, 965, 980, 1010, 1018, 1023, 1033], "ζ = 1/2": [-29, 55, 80, 88, 98, 101, 120, 131, 136, 143, 147, 154, 170, 175, 179, 191, 197, 207, 216, 224, 228, 230, 243, 249, 252, 262, 270, 275, 278, 289, 299, 301, 315, 322, 330, 335, 353, 358, 380, 395, 434, 452, 463, 471, 489, 493, 517, 530, 561, 579, 596, 602, 625, 650, 654, 663, 701, 710, 782, 835, 854, 872, 903, 915, 930, 941, 963, 982, 1010, 1019, 1022, 1032]}, "(0, 0, ζ)": {"ζ = 0": [0, 0, 0, 57, 83, 90, 97, 136, 149, 162, 167, 169, 173, 183, 184, 187, 199, 204, 205, 215, 227, 232, 240, 245, 251, 254, 270, 276, 281, 288, 297, 300, 306, 320, 328, 354, 359, 374, 402, 409, 430, 442, 450, 477, 486, 498, 515, 528, 534, 584, 593, 616, 632, 639, 661, 672, 688, 710, 774, 837, 853, 866, 909, 914, 923, 937, 970, 995, 1007, 1014, 1023, 1037], "ζ = 1/4*": [23, 47, 50, 68, 85, 92, 113, 132, 140, 146, 159, 167, 169, 178, 186, 186, 196, 209, 216, 221, 225, 233, 240, 248, 256, 260, 268, 273, 277, 286, 293, 301, 313, 324, 331, 339, 362, 366, 386, 405, 427, 445, 462, 476, 488, 500, 516, 526, 541, 579, 593, 618, 627, 641, 662, 676, 686, 709, 773, 836, 853, 867, 910, 915, 923, 936, 969, 995, 1007, 1014, 1024, 1036], "ζ = 1/2": [4, 46, 82, 83, 92, 99, 125, 128, 135, 140, 147, 159, 172, 174, 182, 187, 200, 211, 218, 222, 227, 236, 244, 249, 257, 262, 265, 275, 279, 287, 295, 298, 315, 326, 327, 338, 346, 367, 376, 401, 432, 443, 464, 473, 491, 502, 518, 527, 553, 569, 595, 618, 621, 644, 665, 679, 684, 709, 771, 836, 852, 868, 911, 917, 922, 936, 967, 995, 1007, 1013, 1024, 1036]}}, "density_of_states": {"bin_width_cm-1": 100, "percent_of_modes": [6, 19, 18, 11, 10, 7, 8, 3, 4, 9, 5], "percent_imaginary": 0.2}, "mean_frequency_cm-1": null, "zero_point_energy_meV_per_atom": null, "vibrational_entropy_J_per_K_mol_atoms": null, "isochoric_heat_capacity_J_per_K_mol_atoms": null}, "structure": {"cell": {"a": 5.023, "b": 7.742, "c": 7.777, "alpha": 90.12, "beta": 89.68, "gamma": 89.62}, "sites": [["Ca", "1a", 0, 0, 0], ["Ca", "1a", 0.0238, 0.3421, 0.332], ["Ca", "1a", 0.0233, 0.849, 0.5247], ["Ca", "1a", 0.0347, 0.5292, 0.8442], ["Mg", "1a", 0.5222, 0.1776, 0.6641], ["Al", "1a", 0.5291, 0.6765, 0.1741], ["Al", "1a", 0.5688, 0.8137, 0.8133], ["Si", "1a", 0.4626, 0.0313, 0.3042], ["Si", "1a", 0.4741, 0.3224, 0.0303], ["Si", "1a", 0.585, 0.5349, 0.5222], ["O", "1a", 0.2275, 0.8096, 0.8139], ["O", "1a", 0.266, 0.5389, 0.5169], ["O", "1a", 0.3056, 0.0904, 0.477], ["O", "1a", 0.3316, 0.2924, 0.8483], ["O", "1a", 0.3312, 0.4989, 0.1093], ["O", "1a", 0.3242, 0.8483, 0.2467], ["O", "1a", 0.3469, 0.168, 0.1556], ["O", "1a", 0.7083, 0.6628, 0.6683], ["O", "1a", 0.7283, 0.6058, 0.3442], ["O", "1a", 0.7257, 0.7455, 0.0046], ["O", "1a", 0.7294, 0.3513, 0.5545], ["O", "1a", 0.7383, 0.9995, 0.7567], ["O", "1a", 0.7804, 0.0276, 0.3053], ["O", "1a", 0.792, 0.3239, 0.039]], "relaxed_in": "r²SCAN", "starting_structure": "a calculated one from the Materials Project"}, "ground_state": {"method": "r²SCAN", "program": "our DFT code", "energy_above_hull_meV_per_atom": 35, "magnetic_order": "none"}, "notes_on_the_results": {"notes": ["There are imaginary modes at 1 of the 8 wavevectors that were calculated. The lowest calculated mode is 29i cm⁻¹ at q = (0, 1/2, 0). It has 56% of its kinetic energy on O and 34% on Ca. O moves furthest. So the crystal would distort at 0 K, unless zero-point motion prevents it. Heat can make such a structure stable, which harmonic phonons can't show.", "The sums over the modes don't count as values, since they need every mode to be real. With every imaginary mode, which is 0.2% of all, taken as a real one of the same size, the sums over the zone give a mean frequency of 444 cm⁻¹, a zero-point energy of 82.6 meV per atom, and at 298 K an entropy of 17.5 and a heat capacity of 17.1 J/(K·mol of atoms). The lowest gap in the spectrum runs from 724 to 771 cm⁻¹."]}, "run_times": {"this_property": ["Our DFT code, r²SCAN single point, 649 runs: from 5 s (24 atoms, 48 k-points) to 51 s (48 atoms, 24 k-points) on 16 vCPUs, summing to 4.0 h.", "Our DFT code, r²SCAN DFPT permittivity and Born charges with their ground state (24 atoms, 36 k-points, further k-points of its own for the field's response): 75 s on 4 vCPUs (Intel Xeon 6975P-C).", "phonopy, phonon spectrum and thermal properties from given force constants (24 atoms): 14 s on 4 vCPUs (AMD EPYC).", "phonopy, phonon density of states from given force constants (24 atoms): 5 s on 4 vCPUs (AMD EPYC).", "phonopy, phonon dispersion from given force constants (24 atoms): 2 s on 4 vCPUs (AMD EPYC).", "Together these used 63 vCPU-hours."]}}